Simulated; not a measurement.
{"formula": "Cu2NiO2", "space_group": "C2/c", "property": "surface energy and band edges", "of": {"face": "(1 3 -1)", "terminations": ["Cu, with 2 O at 0.53 Å beneath it as cut", "2 O, with Ni at 0.60 Å beneath it as cut"]}, "method": {"name": "r²SCAN+U (U = 2.4 eV on Ni) on a slab", "program": "dft"}, "notes": ["The slab's two sides differ, so its energy and stress are their means, and any pair of numbers is in the order of the terminations.", "The slab is bare and stoichiometric. A learned potential (PET-OMat) chose its cut and starting positions, from which r²SCAN+U relaxed it, with its middle held.", "The remaining notes are on the crystal's structure and ground state.", "r²SCAN binds monovalent Cu in oxides too weakly against divalent Cu and the metal, by about 0.1 eV for each Cu atom in our test against measurement. So it makes Cu₂O unstable against CuO and Cu, though the real one is stable.", "In our tests on oxides of divalent Mn or Ni, the gap in r²SCAN with a U was mostly too narrow, by up to 1.8 eV.", "r²SCAN+U can choose the wrong magnetic order, or give one to a crystal that really has none."], "caution": "Some of these results are doubtful; see the notes after them.", "values": {"mean_surface_energy_J_per_m2": null, "ionisation_energy_eV": null, "electron_affinity_eV": null}, "structure": {"cell": {"a": 7.526, "b": 8.29, "c": 5.3, "beta": 130.69}, "sites": [["Cu", "4a", 0, 0, 0], ["Cu", "4c", 0.25, 0.25, 0], ["Ni", "4e", 0, 0.4294, 0.25], ["O", "8f", 0.1989, 0.4183, 0.7332]], "relaxed_in": "r²SCAN+U (U = 2.4 eV on Ni)", "starting_structure": "a calculated one from the Alexandria database", "slab": {"atoms": 160, "thickness_A": 19.6, "surface_cell": {"a": 5.72, "b": 17.93, "gamma": 93.5}}}, "ground_state": {"method": "r²SCAN+U", "program": "dft", "energy_above_hull_meV_per_atom": 168, "magnetic_order": "antiferromagnetic"}, "notes_on_the_results": {"notes": ["The slab, or the cell that it's set against, may not have kept the crystal's state of spins and orbitals, since the slab has under a quarter of that cell's gap. So its figures are unreliable, and none is given as a value.", "The cut breaks 5.9 Cu–O (1.84 to 1.85 Å) and 3.9 Ni–O (2.00 Å) bonds per nm², besides 13.7 Cu–Cu (2.65 to 2.89 Å) contacts, for the two new faces together.", "In the slab's middle, the orbitals that have a U started from the crystal's own filling. Near its faces they went on from a thinner slab's, which had started from that too. The free atoms were slightly shaken. Some or all of the outer Ni ions ended in another filling than the crystal's. The outer ions' other fillings weren't searched, and one may lie lower.", "The remaining notes are on the crystal's structure and ground state.", "Another structure of this formula, one built by analogy with a form of Ag₂NiO₂, in space group R-3m, lies 8 meV per atom below the crystal."], "on_the_method": {"known_error": "None applies, since it gives no value."}}, "run_times": {"this_property": ["The learned potential PET-OMat, first guess at the structure, which DFT may not use (20 atoms): 12 s on 4 vCPUs (AMD EPYC).", "The learned potential PET-OMat, screening and relaxations of candidate slabs, 4 runs: from 1.9 min (at most 96 atoms, 1 face) to 4.3 min (at most 96 atoms, 9 faces) on 16 vCPUs, summing to 11 min.", "r²SCAN+U single point, 18 runs (spin-polarised): from 27 s (20 atoms, 120 k-points) to 41 min (160 atoms, 10 k-points, cell with vacuum) on 16 vCPUs (AMD EPYC), summing to 2.6 h.", "r²SCAN+U single point, 8 runs (spin-polarised, cell with vacuum): from 12 min (100 atoms, 66 k-points) to 53 min (160 atoms, 40 k-points) on 32 vCPUs (AMD EPYC), summing to 3.3 h.", "r²SCAN+U relaxation in a fixed cell, 14 runs (spin-polarised): from 73 s (20 atoms, 120 k-points, 5 steps) to 34 min (100 atoms, 8 k-points, cell with vacuum, 8 steps) on 16 vCPUs (AMD EPYC), summing to 2.2 h.", "r²SCAN+U relaxation in a fixed cell, 6 runs (spin-polarised, cell with vacuum): from 12 min (100 atoms, 28 k-points, 6 steps) to 27 min (160 atoms, 21 k-points, 7 steps) on 32 vCPUs (AMD EPYC), summing to 1.9 h.", "HSE06 single point (20 atoms, 32 k-points, spin-polarised): 78 s on 16 vCPUs (AMD EPYC).", "r²SCAN+U single point with band energies (20 atoms, 32 k-points, bands at 1 k-point, spin-polarised): 28 s on 4 vCPUs (AMD EPYC).", "r²SCAN+U single point with band energies (100 atoms, 60 k-points, bands at 22 k-points, spin-polarised, cell with vacuum): 17 min on 32 vCPUs (AMD EPYC).", "r²SCAN+U single point with band energies (20 atoms, 84 k-points, bands at 1 k-point, spin-polarised): 15 s on 16 vCPUs (AMD EPYC).", "HSE06 single point, unfinished, 2 runs (60 atoms, spin-polarised, cell with vacuum): 8.3 h (8 k-points) and 13 h (12 k-points) on 32 vCPUs (AMD EPYC).", "HSE06 single point (60 atoms, 12 k-points, spin-polarised, cell with vacuum): 13 h on 32 vCPUs (AMD EPYC).", "Together these used 1347 vCPU-hours.", "These runs were for 5 cuts of its faces together."]}}